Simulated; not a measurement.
{"title": "Diffusion of Si through W₂C, by W vacancies", "series": ["Guests in W₂C, on the W site", "Si in conducting carbides, on a metal's site"], "method": "Plane-wave PAW DFT in our DFT code, in a neutral periodic cell of the ideal crystal, of fixed size, at 0 K, with no zero-point energy or spin–orbit coupling. The learned potential PET-OMat-S 1.0 proposed starting structures, and gives none of the values. r²SCAN relaxed them with quicker settings: a 2×2×2 k-mesh, a smearing of 0.2 eV, coarser grids, larger cores for a host's late metals, and plane waves that fade out around 390 eV. r²SCAN's energies are single points at those structures, on a 6×6×6 mesh (interpolated from a coarser one) with that cutoff at 390 eV and a search for lower electronic and magnetic states, and are extrapolated from a smearing of 0.1 eV to none. PBEsol, RPBE and optB86b-vdW gave single points on the coarse mesh, with spin only where r²SCAN has moments and with those structures stretched to each one's own lattice, and take r²SCAN's correction for the mesh. HSE06 did likewise at r²SCAN's lattice, for r²SCAN's lowest form and highest saddle alone, though a hybrid on so coarse a mesh is unreliable in a conductor. As a second code, VASP repeated r²SCAN's single points on the coarse mesh, at 600 eV and with its own PAW datasets, and takes the same correction. It's left out where its run seems to have lost the guest's moment, or didn't converge.", "search": "The potential found 42 forms and tried 129 paths between them. r²SCAN then made 21 relaxations, screened the saddles that could matter by single points, and made 14 climbing-image elastic bands, from bent starts. No saddle's vibrations were calculated. The search allows one vacancy, within 5.3 Å of the guest, and at most one host atom on a wrong site, so it leaves out clusters of vacancies. This is diffusion through the perfect lattice, while in a real film grain boundaries are often much faster.", "definitions": "The migration barrier is the highest saddle of the lowest path found on which the guest can travel without end, over the defect's lowest form. The pair has to travel as a whole, so the vacancy must also get round the guest, or leave it and come back. A binding energy is positive where the two attract. The activation energies are the highest saddle over the lone guest on its site, with and without the cost of making the vacancy, and hold at low temperature while few guests are paired. But where a vacancy costs less than the binding energy, most guests on these sites are paired in equilibrium, so the one with equilibrium vacancies counts from the pair, and equals the migration barrier. Clusters aren't allowed for. A guest that prefers another sort of site has to pay that difference too. A removed host atom goes to a reservoir at either of two limits. Each is where the host meets that pure element (body-centred cubic W; diamond) or, if that comes first, where the other element's vacancies cost nothing. Each method has its own limits, which are named as in r²SCAN. These are outer bounds, which ignore antisites, the host's other compounds and any that the guest would form. A relaxation volume is by how much the defect would swell the crystal at a fixed shape (which the bulk modulus also assumes), and directions are on the conventional cell's three axes.", "known_errors": "Against measurements, the main method's activation energies with equilibrium vacancies, taken at a pure element's chemical potential or midway between the two and not at these records' narrower limits, were 51% off on average (2.25 eV, and at worst 101% too high, for Mo in MoSi₂) for 10 cases in TiC, ZrC, NbC, NiAl, MoSi₂, TiSi₂, CoSi₂ and TiN, and 9 were too high. That misses our mark for the values. The other functionals erred alike. The cell's size and the search's limits explain a part. The rest, which wasn't tested, is probably that real samples are off stoichiometry, and diffuse by clusters of defects or along boundaries. So diffusion in a real film may be many decades faster. The barrier wasn't checked apart from the other terms. In tests, a final mesh 1.6 times as dense moved 9 barriers by 0.01 eV on average (0.4% of their size, and 0.03 eV at most), and 21 vacancies' formation energies by 0.03 eV on average (1.4% of their size, and 0.13 eV at most). Cells of twice the size moved 14 barriers by 0.09 eV on average (3.0% of their size, and 0.39 eV at most), and 12 vacancies' formation energies by 0.07 eV on average (2.3% of their size, and 0.29 eV at most). VASP in our DFT code's place moved 7 barriers by 0.01 eV on average (0.3% of their size, and 0.02 eV at most), and 4 vacancies' formation energies by 0.01 eV on average (0.3% of their size, and 0.02 eV at most). The search can miss a lower path or form. Of 53 routes that a test searched again, twice as hard and with other potentials, 4 ended with a saddle or a resting form over 0.1 eV lower, and 2 with one that much higher, by up to 23% of the barrier. Binding energies are less sure in proportion. The denser mesh moved 7 of them by 0.03 eV on average (9% of their size, and 0.06 eV at most), and the larger cells moved 10 by 0.04 eV (10%, and 0.14 eV at most).", "host": {"name": "W₂C", "structure": "ε-Fe₂N type, a hexagonal metal with half its octahedral holes filled", "space_group": "P-31m (162)", "r²SCAN lattice constants, Å": [5.226, 5.226, 4.745], "r²SCAN bulk modulus, GPa": 352, "supercell": "108 sites, at least 11.48 Å from their images", "formation energy, eV per atom": {"r²SCAN": -0.03, "PBEsol": -0.08, "RPBE": -0.05, "optB86b-vdW": -0.07, "r²SCAN in VASP": -0.02}, "r²SCAN mean Bader charges, e": {"W": 0.89, "C": -1.78}, "r²SCAN chemical potentials, in eV from the pure elements'": {"W-rich": {"W": 0.0, "C": -0.08}, "C-rich": {"W": -0.04, "C": 0.0}}}, "values": {"migration barrier, eV": {"r²SCAN": 2.86, "PBEsol": 2.88, "RPBE": 2.71, "optB86b-vdW": 2.75, "HSE06": 2.91, "r²SCAN in VASP": 2.87}, "vacancy's formation energy, eV": {"against pure W": {"r²SCAN": 1.42, "PBEsol": 1.89, "RPBE": 1.39, "optB86b-vdW": 1.73, "r²SCAN in VASP": 1.42}, "W-rich": {"r²SCAN": 1.42, "PBEsol": 1.87, "RPBE": 1.37, "optB86b-vdW": 1.7, "r²SCAN in VASP": 1.42}, "C-rich": {"r²SCAN": 1.38, "PBEsol": 1.76, "RPBE": 1.31, "optB86b-vdW": 1.63, "r²SCAN in VASP": 1.38}}, "activation energy with equilibrium vacancies, eV": {"W-rich": {"r²SCAN": 3.17, "PBEsol": 3.85, "RPBE": 3.09, "optB86b-vdW": 3.48, "r²SCAN in VASP": 3.17}, "C-rich": {"r²SCAN": 3.13, "PBEsol": 3.75, "RPBE": 3.03, "optB86b-vdW": 3.41, "r²SCAN in VASP": 3.14}}, "binding energy of the lowest pair, eV": {"r²SCAN": 1.11, "PBEsol": 0.9, "RPBE": 0.99, "optB86b-vdW": 0.97, "r²SCAN in VASP": 1.12}, "activation energy at a fixed concentration of vacancies, eV": {"r²SCAN": 1.75, "PBEsol": 1.98, "RPBE": 1.72, "optB86b-vdW": 1.78, "r²SCAN in VASP": 1.75}, "r²SCAN binding energy of a pair 5.17 Å apart, partly with the quicker settings, eV": 0.01, "the path's highest hop that moves the guest": {"in which": "an atom of W moves 2.8 Å and the guest moves 1.29 Å", "its top over the lowest pair, eV": {"r²SCAN": 2.71, "PBEsol": 2.88, "RPBE": 2.71, "optB86b-vdW": 2.75, "r²SCAN in VASP": 2.7}}, "directions": "That barrier is for travel along [0 0 1] or any equivalent. A vacancy that goes further than 5.3 Å from the guest wasn't tried, and might open more directions at that barrier.", "migration barrier in all three dimensions (an upper bound), eV": {"r²SCAN": 3.02, "PBEsol": 2.97, "RPBE": 2.87, "optB86b-vdW": 2.94, "r²SCAN in VASP": 3.03}, "agreement": "r²SCAN, PBEsol, RPBE and optB86b-vdW put the migration barrier from 2.71 to 2.88 eV, a spread of 6% of r²SCAN's value."}, "rates": {"about": "Each is log₁₀ of a rate in s⁻¹, as ν exp(−E/kT) with that functional's energy. ν is 3.9 THz, the frequency in a sine-shaped well of the limiting hop's r²SCAN height, length and mass. That leaves out the entropy and the number of equivalent hops, which can add two or more decades, and an error of 0.1 eV is 0.75 decades at 400 °C.", "one pair's passages over the highest saddle": {"100 °C": {"r²SCAN": -26.0, "PBEsol": -26.3, "RPBE": -24.0, "optB86b-vdW": -24.5}, "400 °C": {"r²SCAN": -8.8, "PBEsol": -9.0, "RPBE": -7.7, "optB86b-vdW": -8.0}, "800 °C": {"r²SCAN": -0.8, "PBEsol": -0.9, "RPBE": -0.1, "optB86b-vdW": -0.3}}}, "the lowest form, in r²SCAN": {"form": "The guest lies off the sites, 1.53 Å from the nearest. Empty sites: W (1.5 Å from the guest), W (1.5 Å from the guest).", "guest's nearest atoms' distances, Å": {"C": [1.9], "W": [2.46, 2.46]}, "guest's Bader charge, e": 0.82, "guest's Bader volume, Å³": 12.5, "guest's moment, μB": 0.0, "relaxation volume, Å³": -3.9, "atoms around the guest (x y z from it, Å)": "C -1.65 -0.95 0.00; W 1.87 -0.98 -1.25; W 0.08 2.11 1.25; C 0.87 0.50 2.37; C 0.87 0.51 -2.38; W -2.56 0.55 1.11; W -0.81 -2.49 -1.11; W 2.59 0.53 1.18; W 1.76 1.98 -1.19; C 0.87 -2.47 2.31; C -1.70 1.99 -2.32"}, "the highest saddle, in r²SCAN": {"on a hop in which": "an atom of W moves 1.76 Å", "that atom's nearest atoms' distances, Å": {"C": [2.04, 2.12, 2.55], "Si": [2.47]}, "guest's nearest atoms' distances, Å": {"C": [2.0, 2.0, 2.44], "W": [2.47, 2.57]}, "guest's Bader charge, e": 1.03, "guest's Bader volume, Å³": 9.7, "guest's moment, μB": 0.0, "relaxation volume, Å³": -4.4, "atoms around the guest (x y z from it, Å)": "C 1.53 -0.35 -1.23; C -1.04 1.10 -1.31; C -1.00 -1.95 1.08; W -1.97 -1.35 -0.61; W 0.70 1.15 2.19; W -0.18 2.69 -0.11; W 2.46 1.19 -0.11; W 0.73 1.21 -2.46; W -1.90 -0.39 2.11; W 0.74 -1.87 2.23; W 0.60 -1.80 -2.42; W -2.84 1.28 -0.23; W 2.52 -1.87 -0.11; C 1.59 2.70 1.07; W -0.10 -3.47 -0.02"}, "path": {"about": "Energies here are r²SCAN's with the quicker settings, over form A, which is the lowest with the final ones. These hops can be repeated without end, and each round advances the guest by 4.75 Å along [0 0 1] on average.", "forms": {"A": {"energy, eV": 0.0, "form": "The guest lies off the sites, 1.53 Å from the nearest. Empty sites: W (1.5 Å from the guest), W (1.5 Å from the guest)."}, "B": {"energy, eV": 1.01, "form": "The guest is on a site of W, 0.33 Å from its centre. Empty site: W (3.1 Å from the guest)."}, "C": {"energy, eV": 2.29, "form": "The guest is on a site of W, 0.59 Å from its centre. Empty or shared sites: W (3.5 Å from the guest), W (3.5 Å from the guest). An atom of W (2.4 Å from the guest) lies off the sites, 2.09 Å from an atom of C."}, "D": {"energy, eV": 1.08, "form": "The guest is on a site of W, 0.43 Å from its centre. Empty site: W (3.2 Å from the guest)."}, "E": {"energy, eV": 1.34, "form": "The guest lies off the sites, 1.3 Å from the nearest. Empty sites: W (1.3 Å from the guest), W (1.8 Å from the guest)."}}, "hops": [{"from": "A", "to": "B", "in which": "an atom of W moves 2.8 Å and the guest moves 1.29 Å", "top, eV": 2.7}, {"from": "B", "to": "C", "in which": "an atom of W moves 1.76 Å", "top, eV": 2.65}, {"from": "C", "to": "D", "in which": "an atom of W moves 1.76 Å", "top, eV": 2.86}, {"from": "D", "to": "E", "in which": "the guest moves 1.62 Å", "top, eV": 1.57}, {"from": "E", "to": "D", "in which": "the guest moves 2.1 Å", "top, eV": 1.57}, {"from": "D", "to": "C", "in which": "an atom of W moves 1.76 Å", "top, eV": 2.86}, {"from": "C", "to": "B", "in which": "an atom of W moves 1.76 Å", "top, eV": 2.65}, {"from": "B", "to": "A", "in which": "an atom of W moves 2.8 Å and the guest moves 1.29 Å", "top, eV": 2.7}]}, "run_times": ["r²SCAN relaxation of the perfect supercell, in our DFT code (108 atoms): 67 s on 16 vCPUs (AMD EPYC).", "r²SCAN single points at the full cutoff, on the fine mesh with a search for lower electronic states, and on the coarse mesh, in our DFT code, 8 runs (107 to 108 atoms): 335 to 547 s each on 32 vCPUs (AMD EPYC, AMD EPYC 9755, Intel Xeon).", "single points in PBEsol, RPBE, optB86b-vdW, in our DFT code, 4 runs (107 to 108 atoms): 89 to 624 s each on 8 vCPUs (AMD EPYC).", "relaxations of a reference crystal or molecule in each functional, in our DFT code, 8 runs (1 to 9 atoms): 4 to 70 s each on 8 vCPUs (AMD EPYC).", "a search for forms and paths with the learned potential PET-OMat-S 1.0, which only proposes structures (107 atoms): 1,095 s on 8 vCPUs (AMD EPYC).", "a stretch of the search for the lowest path, which is many r²SCAN relaxations and elastic bands, in our DFT code, 4 runs (107 atoms): 922 to 3,132 s each on 16 vCPUs (AMD EPYC, Intel Xeon).", "single points in HSE06, in our DFT code (107 atoms): 44 s on one H100.", "a search for single sites' forms with the learned potential PET-OMat-S 1.0, which only proposes structures, 2 runs (107 to 108 atoms): 137 to 412 s each on 4 vCPUs (AMD EPYC).", "r²SCAN relaxations of one site, in our DFT code, 2 runs (107 to 108 atoms): 61 to 577 s each on 8 vCPUs (AMD EPYC)."]}